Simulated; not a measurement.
{"formula": "BaBiGaO4", "space_group": "P2_1/m", "property": "infrared spectrum", "method": {"name": "r²SCAN, from the harmonic vibrations at Γ and the Born charges", "program": "dft", "known_error": "In our tests of r²SCAN on 200 measured infrared and Raman lines of 41 crystals, half of the frequencies were within 1.6% and nine in ten within 7%, soft ones worst, but no intensity was compared with a measurement."}, "notes": ["By symmetry, the optical modes are 13Ag + 8Bg, seen in Raman spectra alone; and 7Au + 11Bu, seen in infrared spectra alone.", "Only a few kinds of bond are examined in naming a mode's motion, so it may also stretch others.", "The lines are at their harmonic, transverse frequencies. Stability away from Γ wasn't calculated. Intensities are areas, averaged over directions and for a mole of the formula as it's written. A relative one has the largest as 100, and is null where symmetry forbids the line. Brackets give the direction of the field that is absorbed. Only the main shares of the kinetic energy are given.", "The values leave out spin–orbit coupling.", "The remaining notes are on the crystal's structure and ground state.", "With spin–orbit coupling a gap in r²SCAN is usually too narrow, so it needn't be nearer the real one than the gap without."], "caution": "Some of these results are doubtful; see the notes after them.", "structure": {"cell": {"a": 6.38, "b": 5.848, "c": 7.489, "beta": 115.08}, "sites": [["Ba", "2e", 0.2052, 0.25, 0.4677], ["Bi", "2e", 0.3069, 0.25, 0.0352], ["Ga", "2e", 0.78, 0.25, 0.7963], ["O", "2e", 0.9565, 0.25, 0.6596], ["O", "2e", 0.9906, 0.25, 0.061], ["O", "4f", 0.4229, 0.5044, 0.2578]], "relaxed_in": "r²SCAN", "starting_structure": "a calculated one from the Alexandria database"}, "values": {"infrared_active_lines": 18, "strongest_line_cm-1": 550, "its_intensity_km_per_mol": 810, "total_intensity_km_per_mol": 4035, "highest_polar_longitudinal_frequency_cm-1": 715, "lines": [{"frequency_cm-1": 42, "symmetry": "Au (∥ b)", "relative_intensity": 3, "raman_active": false, "kinetic_energy": "Ba 57%, O 21%, Bi 19%"}, {"frequency_cm-1": 43, "symmetry": "Bg", "relative_intensity": null, "raman_active": true, "kinetic_energy": "Bi 64%, O 16%"}, {"frequency_cm-1": 66, "symmetry": "Bg", "relative_intensity": null, "raman_active": true, "kinetic_energy": "Ba 74%"}, {"frequency_cm-1": 73, "symmetry": "Ag", "relative_intensity": null, "raman_active": true, "kinetic_energy": "Bi 78%"}, {"frequency_cm-1": 83, "symmetry": "Ag", "relative_intensity": null, "raman_active": true, "kinetic_energy": "Bi 73%"}, {"frequency_cm-1": 87, "symmetry": "Ag", "relative_intensity": null, "raman_active": true, "kinetic_energy": "Ba 88%"}, {"frequency_cm-1": 90, "symmetry": "Bu (⊥ b)", "relative_intensity": 2, "raman_active": false, "kinetic_energy": "Ba 57%, Bi 36%"}, {"frequency_cm-1": 109, "symmetry": "Au (∥ b)", "relative_intensity": 28, "raman_active": false, "kinetic_energy": "O 86%"}, {"frequency_cm-1": 114, "symmetry": "Ag", "relative_intensity": null, "raman_active": true, "kinetic_energy": "Ba 60%, O 23%"}, {"frequency_cm-1": 118, "symmetry": "Bu (⊥ b)", "relative_intensity": 21, "raman_active": false, "kinetic_energy": "O 40%, Ga 31%, Bi 19%"}, {"frequency_cm-1": 135, "symmetry": "Ag", "relative_intensity": null, "raman_active": true, "kinetic_energy": "O 56%, Ga 35%"}, {"frequency_cm-1": 139, "symmetry": "Bg", "relative_intensity": null, "raman_active": true, "kinetic_energy": "O 50%, Ga 32%, Bi 16%", "motion": "shifts GaO₄ groups"}, {"frequency_cm-1": 142, "symmetry": "Bu (⊥ b)", "relative_intensity": 17, "raman_active": false, "kinetic_energy": "Ba 69%, Bi 21%"}, {"frequency_cm-1": 142, "symmetry": "Au (∥ b)", "relative_intensity": 5, "raman_active": false, "kinetic_energy": "O 64%, Bi 25%"}, {"frequency_cm-1": 154, "symmetry": "Bg", "relative_intensity": null, "raman_active": true, "kinetic_energy": "O 77%", "motion": "turns GaO₄ groups"}, {"frequency_cm-1": 179, "symmetry": "Au (∥ b)", "relative_intensity": 8, "raman_active": false, "kinetic_energy": "O 74%, Ga 24%", "motion": "bends GaO₄ groups"}, {"frequency_cm-1": 184, "symmetry": "Ag", "relative_intensity": null, "raman_active": true, "kinetic_energy": "O 36%, Ga 29%, Ba 19%"}, {"frequency_cm-1": 184, "symmetry": "Bu (⊥ b)", "relative_intensity": 15, "raman_active": false, "kinetic_energy": "Ga 44%, O 31%, Bi 19%", "motion": "shifts GaO₄ groups"}, {"frequency_cm-1": 207, "symmetry": "Bg", "relative_intensity": null, "raman_active": true, "kinetic_energy": "O 91%", "motion": "bends GaO₄ groups"}, {"frequency_cm-1": 228, "symmetry": "Ag", "relative_intensity": null, "raman_active": true, "kinetic_energy": "Ga 58%, O 32%"}, {"frequency_cm-1": 244, "symmetry": "Bu (⊥ b)", "relative_intensity": 9, "raman_active": false, "kinetic_energy": "O 58%, Ga 37%"}, {"frequency_cm-1": 255, "symmetry": "Au (∥ b)", "relative_intensity": 13, "raman_active": false, "kinetic_energy": "O 64%, Ga 33%", "motion": "bends GaO₄ groups"}, {"frequency_cm-1": 285, "symmetry": "Bu (⊥ b)", "relative_intensity": 25, "raman_active": false, "kinetic_energy": "O 83%", "motion": "bends GaO₄ groups"}, {"frequency_cm-1": 303, "symmetry": "Ag", "relative_intensity": null, "raman_active": true, "kinetic_energy": "O 86%", "motion": "bends GaO₄ groups"}, {"frequency_cm-1": 337, "symmetry": "Bg", "relative_intensity": null, "raman_active": true, "kinetic_energy": "O 80%, Ga 16%", "motion": "bends GaO₄ groups"}, {"frequency_cm-1": 413, "symmetry": "Au (∥ b)", "relative_intensity": 34, "raman_active": false, "kinetic_energy": "O 91%", "motion": "turns GaO₄ groups"}, {"frequency_cm-1": 438, "symmetry": "Bg", "relative_intensity": null, "raman_active": true, "kinetic_energy": "O 90%", "motion": "stretches Bi–O"}, {"frequency_cm-1": 448, "symmetry": "Bu (⊥ b)", "relative_intensity": 88, "raman_active": false, "kinetic_energy": "O 85%", "motion": "stretches Bi–O"}, {"frequency_cm-1": 462, "symmetry": "Ag", "relative_intensity": null, "raman_active": true, "kinetic_energy": "O 91%", "motion": "stretches Bi–O"}, {"frequency_cm-1": 502, "symmetry": "Bu (⊥ b)", "relative_intensity": 34, "raman_active": false, "kinetic_energy": "O 88%", "motion": "bends GaO₄ groups"}, {"frequency_cm-1": 506, "symmetry": "Ag", "relative_intensity": null, "raman_active": true, "kinetic_energy": "O 87%", "motion": "bends GaO₄ groups"}, {"frequency_cm-1": 547, "symmetry": "Bg", "relative_intensity": null, "raman_active": true, "kinetic_energy": "O 88%", "motion": "stretches Ga–O antisymmetrically"}, {"frequency_cm-1": 550, "symmetry": "Au (∥ b)", "relative_intensity": 100, "raman_active": false, "kinetic_energy": "O 87%", "motion": "stretches Ga–O antisymmetrically"}, {"frequency_cm-1": 580, "symmetry": "Ag", "relative_intensity": null, "raman_active": true, "kinetic_energy": "O 87%", "motion": "stretches Ga–O antisymmetrically"}, {"frequency_cm-1": 599, "symmetry": "Bu (⊥ b)", "relative_intensity": 30, "raman_active": false, "kinetic_energy": "O 89%", "motion": "stretches Ga–O antisymmetrically"}, {"frequency_cm-1": 643, "symmetry": "Ag", "relative_intensity": null, "raman_active": true, "kinetic_energy": "O 89%", "motion": "stretches Ga–O antisymmetrically"}, {"frequency_cm-1": 658, "symmetry": "Bu (⊥ b)", "relative_intensity": 50, "raman_active": false, "kinetic_energy": "O 88%", "motion": "stretches Ga–O antisymmetrically"}, {"frequency_cm-1": 677, "symmetry": "Ag", "relative_intensity": null, "raman_active": true, "kinetic_energy": "O 96%", "motion": "stretches Ga–O"}, {"frequency_cm-1": 679, "symmetry": "Bu (⊥ b)", "relative_intensity": 15, "raman_active": false, "kinetic_energy": "O 98%", "motion": "stretches Ga–O symmetrically"}]}, "ground_state": {"method": "r²SCAN", "program": "dft", "energy_above_hull_meV_per_atom": 70, "magnetic_order": "none"}, "notes_on_the_results": {"notes": ["The second strongest line, at 448 cm⁻¹, is 88% as strong as the strongest, so a small error could make them change places.", "The Born charges, as means over directions and each element's atoms, are 2.77 for Ba, 2.98 for Bi, 2.55 for Ga and −2.07 for O. A line's dipole needn't follow from the mean Born charges, since their principal values run from 2.37 to 3.43 for Ba, from 1.87 to 3.11 for Ga and from −3.19 to −1.47 for O.", "The remaining notes are on the crystal's structure and ground state.", "Without spin–orbit coupling, a wide gap in r²SCAN of an oxide of Bi is typically within about 10% of the measured edge of absorption."]}, "run_times": {"this_property": ["r²SCAN DFPT Γ-point phonons, permittivity and Born charges with their ground state (14 atoms, 36 k-points, further k-points of its own for the field's response): 78 s on 16 vCPUs (Intel Xeon)."]}}